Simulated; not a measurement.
{"formula": "TlInPo2", "space_group": "I4/mcm", "property": "refractive index and optical absorption", "method": {"name": "r²SCAN with spin–orbit coupling, by independent particles, with the shift that would give HSE06's gap without the coupling, and without excitons, local fields or phonons", "program": "dft", "known_error": "In our tests it missed 15 measured gaps of compounds of Tl, Pb or Bi by 0.4 eV on average, mostly too low, and eight refractive indices were 4% too high."}, "notes": ["Each transition is smeared by 0.1 eV, which limits how well an onset is placed.", "The remaining notes are on the crystal's structure and ground state.", "Rough estimates, from structures that learned potentials relaxed, put some other structures of this formula higher, and DFT didn't calculate them.", "Nearly all the compounds of Po from which the hull is built are copies of like elements' compounds, so a missing competing phase is likelier than usual.", "The ground state's two gaps alone don't show whether spin–orbit coupling has inverted the bands.", "Without spin–orbit coupling, the gap in r²SCAN+rVV10 of a compound of Pb, Bi or Po can be far wider than the real one, as it is in PbTe and Bi₂Te₃.", "With spin–orbit coupling a gap in r²SCAN+rVV10 is usually too narrow, unless the bands are inverted, so it needn't be nearer the real one than the gap without."], "values": {"refractive_index_at_long_wavelengths": 4.61, "electronic_permittivity": 21.2, "refractive_index_at_589_nm": 3.72, "refractive_index_at_589_nm_by_polarisation": {"across c": 3.59, "along c": 3.96}, "birefringence_at_long_wavelengths": 0.318, "birefringence_at_589_nm": 0.375, "abbe_number": null, "onset_of_direct_absorption_at_1_per_μm_eV": 0.53, "onset_above_band_gap_eV": 0.24, "onset_of_direct_absorption_at_10_per_μm_eV": 0.99, "direct_absorption_at_589_nm_per_μm": 45, "efficiency_of_an_ideal_solar_cell_0.5_μm_thick_by_direct_absorption_percent": 4.3}, "structure": {"cell": {"a": 8.677, "c": 7.33}, "sites": [["Tl", "4a", 0, 0, 0.25], ["In", "4b", 0, 0.5, 0.25], ["Po", "8h", 0.1855, 0.6855, 0]], "relaxed_in": "r²SCAN+rVV10", "starting_structure": "a guess, made by putting other elements into another crystal's structure, with its cell estimated from like compounds, by learned potentials and a fit to DFT's volumes"}, "ground_state": {"method": "r²SCAN+rVV10", "program": "dft", "energy_above_hull_meV_per_atom": 0, "magnetic_order": "none"}, "notes_on_the_results": {"notes": ["Every transition is moved up by 0.05 eV, which without the coupling would make the least direct gap 0.61 eV, as in HSE06. The coupling narrows r²SCAN's least direct gap by 0.28 eV, to 0.28 eV, which the shift makes 0.33 eV. It narrows r²SCAN's band gap by 0.17 eV, and the same change turns the 0.46 eV in HSE06 into 0.29 eV.", "The polarisations' onsets lie close together: their spread, from where one reaches 1 per μm to where all do, is 0.03 eV.", "Up to 7 eV, the mean ε₂, smoothed by 0.1 eV, has a peak of 21 at 1.4 eV.", "Light of 589 nm lies above the direct gap, so the index there is the real part of a complex one, which we haven't tested and which can change fast with the wavelength. The mean index doesn't rise from 656 nm to 486, where it is 3.75 and 3.37, so it has no Abbe number.", "Sunlight (AM1.5G) offers 69.0 mA/cm² above the band gap of 0.29 eV, of which a film 500 nm thick on a mirror, with no reflection at its front, absorbs 65.6. With only the radiative loss of a perfect absorber with that gap, a film's efficiency would be 4.3%.", "Without the coupling, by the same functional and shift, absorption would reach 1 per μm at 0.99 eV, which is 0.53 eV above its band gap of 0.46 eV; the spread between polarisations would be 0.37 eV; at 589 nm the absorption would be 44 per μm and the index 4.84; a film's efficiency would be 8.8%."]}, "run_times": {"this_property": ["r²SCAN single point, 2 runs (8 atoms): 17 s (32 k-points) and 19 s (144 k-points) on 4 vCPUs (Intel Xeon).", "r²SCAN single point with band energies, 3 runs (8 atoms, 5×5×5 k-mesh): from 32 s (bands at 16 k-points) to 35 s (bands at 60 k-points) on 4 vCPUs (Intel Xeon), summing to 1.7 min.", "HSE06 single point with band energies (8 atoms, 63 k-points, bands at 4 k-points): 25 s on 16 vCPUs (AMD EPYC).", "r²SCAN+SOC single point with band energies (8 atoms, 63 k-points, with a search for the band edges over many further k-points): 2.9 min on 16 vCPUs (AMD EPYC).", "r²SCAN+SOC ground state and band symmetries (8 atoms, 4×4×4 k-mesh): 83 s on 16 vCPUs (Intel Xeon).", "r²SCAN+SOC single point with independent-particle optics (8 atoms, 192 k-points, 5,184-point k-mesh for the optics, 96 empty bands): 31 min on 32 vCPUs (Intel Xeon).", "r²SCAN single point with independent-particle optics (8 atoms, 192 k-points, 5,184-point k-mesh for the optics, 48 empty bands): 3.5 min on 16 vCPUs (Intel Xeon).", "r²SCAN single point with independent-particle optics (8 atoms, 5×5×5 k-mesh, 48 empty bands, k·p interpolation between the k-points): 7.7 min on 4 vCPUs (Intel Xeon).", "Together these used 19 vCPU-hours."]}}